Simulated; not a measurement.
{"formula": "LuVO3", "space_group": "Pnma", "property": "shifts of the vibrations at Γ with pressure", "method": {"name": "harmonic modes at Γ, from force constants by displacements in r²SCAN+U, in cells with 2% less and more volume, with the shape and atoms relaxed, in the same magnetic order", "program": "The DFT code, with our own scripts for the modes and their slopes", "known_error": "We haven't tested a magnet's slopes against measurement, but in 14 insulators without moments, half of 62 measured slopes, all under 10 cm⁻¹ per GPa, were met within 0.4."}, "notes": ["A Grüneisen parameter is −d ln ν/d ln V, and a slope is that times the frequency over the bulk modulus, both at zero pressure and 0 K.", "In our tests, two codes' Grüneisen parameters differed by up to 0.15 for lines above 170 cm⁻¹, and mostly by up to 0.4 for those from 90 to 150, and none under 90 was compared. For a line near 90 cm⁻¹ that pressure softens fast, they were −5.9 and −4.4.", "Polar modes are taken at their transverse frequencies.", "The remaining notes are on the crystal's structure and ground state.", "In our tests on oxides, the gap in r²SCAN with a U missed measured ones by 0.5 eV on average, and was about as often too wide as too narrow.", "r²SCAN+U can choose the wrong magnetic order, or give one to a crystal that really has none."], "structure": {"cell": {"a": 5.634, "b": 7.479, "c": 5.195}, "sites": [["Lu", "4c", 0.0737, 0.25, 0.4784], ["V", "4a", 0, 0, 0], ["O", "4c", 0.4494, 0.25, 0.6252], ["O", "8d", 0.1864, 0.5617, 0.6912]], "relaxed_in": "r²SCAN+U (U = 1 eV on V)", "starting_structure": "a calculated one from the Materials Project"}, "values": {"highest_mode_slope_cm-1_per_GPa": 4.2, "highest_mode_gruneisen_parameter": 1.3, "least_gruneisen_parameter_of_modes_from_50_cm-1": 0.64, "modes": [{"frequency_cm-1": 83, "symmetry": "Au", "allowed_in": "neither Raman nor infrared", "gruneisen_parameter": 2.0, "slope_cm-1_per_GPa": 0.8, "kinetic_energy_and_motion": "Lu 88%"}, {"frequency_cm-1": 105, "symmetry": "B3u", "allowed_in": "infrared", "gruneisen_parameter": 1.6, "slope_cm-1_per_GPa": 0.8, "kinetic_energy_and_motion": "Lu 85%"}, {"frequency_cm-1": 107, "symmetry": "B2g", "allowed_in": "Raman", "gruneisen_parameter": 1.3, "slope_cm-1_per_GPa": 0.7, "kinetic_energy_and_motion": "Lu 97%"}, {"frequency_cm-1": 111, "symmetry": "B3g", "allowed_in": "Raman", "gruneisen_parameter": 3.1, "slope_cm-1_per_GPa": 1.7, "kinetic_energy_and_motion": "Lu 95%"}, {"frequency_cm-1": 112, "symmetry": "Ag", "allowed_in": "Raman", "gruneisen_parameter": 1.6, "slope_cm-1_per_GPa": 0.9, "kinetic_energy_and_motion": "Lu 98%"}, {"frequency_cm-1": 121, "symmetry": "B1u", "allowed_in": "infrared", "gruneisen_parameter": 1.7, "slope_cm-1_per_GPa": 1.0, "kinetic_energy_and_motion": "Lu 87%"}, {"frequency_cm-1": 127, "symmetry": "B1g", "allowed_in": "Raman", "gruneisen_parameter": 2.1, "slope_cm-1_per_GPa": 1.3, "kinetic_energy_and_motion": "Lu 88%"}, {"frequency_cm-1": 132, "symmetry": "Ag", "allowed_in": "Raman", "gruneisen_parameter": 1.9, "slope_cm-1_per_GPa": 1.3, "kinetic_energy_and_motion": "Lu 93%"}, {"frequency_cm-1": 148, "symmetry": "B2u", "allowed_in": "infrared", "gruneisen_parameter": 3.8, "slope_cm-1_per_GPa": 2.8, "kinetic_energy_and_motion": "O 53%, Lu 26%, V 21%"}, {"frequency_cm-1": 163, "symmetry": "B2g", "allowed_in": "Raman", "gruneisen_parameter": 1.4, "slope_cm-1_per_GPa": 1.1, "kinetic_energy_and_motion": "Lu 99%"}, {"frequency_cm-1": 173, "symmetry": "Au", "allowed_in": "neither Raman nor infrared", "gruneisen_parameter": 1.89, "slope_cm-1_per_GPa": 1.6, "kinetic_energy_and_motion": "O 50%, V 40%"}, {"frequency_cm-1": 182, "symmetry": "B1u", "allowed_in": "infrared", "gruneisen_parameter": 2.02, "slope_cm-1_per_GPa": 1.8, "kinetic_energy_and_motion": "O 38%, Lu 33%, V 29%"}, {"frequency_cm-1": 197, "symmetry": "B2u", "allowed_in": "infrared", "gruneisen_parameter": 0.76, "slope_cm-1_per_GPa": 0.7, "kinetic_energy_and_motion": "V 74%, O 20%"}, {"frequency_cm-1": 206, "symmetry": "B3u", "allowed_in": "infrared", "gruneisen_parameter": 1.84, "slope_cm-1_per_GPa": 1.9, "kinetic_energy_and_motion": "V 43%, Lu 33%, O 24%"}, {"frequency_cm-1": 231, "symmetry": "Au", "allowed_in": "neither Raman nor infrared", "gruneisen_parameter": 0.74, "slope_cm-1_per_GPa": 0.8, "kinetic_energy_and_motion": "V 86%"}, {"frequency_cm-1": 263, "symmetry": "B1g", "allowed_in": "Raman", "gruneisen_parameter": 1.8, "slope_cm-1_per_GPa": 2.3, "kinetic_energy_and_motion": "O 93%"}, {"frequency_cm-1": 263, "symmetry": "Au", "allowed_in": "neither Raman nor infrared", "gruneisen_parameter": 1.17, "slope_cm-1_per_GPa": 1.5, "kinetic_energy_and_motion": "O 58%, V 42%"}, {"frequency_cm-1": 282, "symmetry": "B3u", "allowed_in": "infrared", "gruneisen_parameter": 1.78, "slope_cm-1_per_GPa": 2.5, "kinetic_energy_and_motion": "V 64%, O 34%"}, {"frequency_cm-1": 292, "symmetry": "Ag", "allowed_in": "Raman", "gruneisen_parameter": 1.58, "slope_cm-1_per_GPa": 2.3, "kinetic_energy_and_motion": "O 93%"}, {"frequency_cm-1": 314, "symmetry": "B1u", "allowed_in": "infrared", "gruneisen_parameter": 1.95, "slope_cm-1_per_GPa": 3.0, "kinetic_energy_and_motion": "V 86%"}, {"frequency_cm-1": 319, "symmetry": "B2u", "allowed_in": "infrared", "gruneisen_parameter": 1.66, "slope_cm-1_per_GPa": 2.6, "kinetic_energy_and_motion": "V 65%, O 34%"}, {"frequency_cm-1": 319, "symmetry": "B3g", "allowed_in": "Raman", "gruneisen_parameter": 1.06, "slope_cm-1_per_GPa": 1.7, "kinetic_energy_and_motion": "O 96%"}, {"frequency_cm-1": 320, "symmetry": "B3u", "allowed_in": "infrared", "gruneisen_parameter": 1.12, "slope_cm-1_per_GPa": 1.8, "kinetic_energy_and_motion": "O 48%, V 40%"}, {"frequency_cm-1": 327, "symmetry": "B1u", "allowed_in": "infrared", "gruneisen_parameter": 0.64, "slope_cm-1_per_GPa": 1.0, "kinetic_energy_and_motion": "O 68%, V 30%"}, {"frequency_cm-1": 339, "symmetry": "B2g", "allowed_in": "Raman", "gruneisen_parameter": 1.24, "slope_cm-1_per_GPa": 2.1, "kinetic_energy_and_motion": "O 98%"}, {"frequency_cm-1": 340, "symmetry": "B2u", "allowed_in": "infrared", "gruneisen_parameter": 0.76, "slope_cm-1_per_GPa": 1.3, "kinetic_energy_and_motion": "V 82%, O 16%"}, {"frequency_cm-1": 349, "symmetry": "Ag", "allowed_in": "Raman", "gruneisen_parameter": 0.99, "slope_cm-1_per_GPa": 1.7, "kinetic_energy_and_motion": "O 99%"}, {"frequency_cm-1": 356, "symmetry": "Au", "allowed_in": "neither Raman nor infrared", "gruneisen_parameter": 1.39, "slope_cm-1_per_GPa": 2.5, "kinetic_energy_and_motion": "V 89%"}, {"frequency_cm-1": 362, "symmetry": "B1u", "allowed_in": "infrared", "gruneisen_parameter": 0.71, "slope_cm-1_per_GPa": 1.3, "kinetic_energy_and_motion": "V 49%, O 43%"}, {"frequency_cm-1": 369, "symmetry": "B3u", "allowed_in": "infrared", "gruneisen_parameter": 0.98, "slope_cm-1_per_GPa": 1.8, "kinetic_energy_and_motion": "O 68%, V 29%"}, {"frequency_cm-1": 373, "symmetry": "B2g", "allowed_in": "Raman", "gruneisen_parameter": 0.95, "slope_cm-1_per_GPa": 1.8, "kinetic_energy_and_motion": "O 99%"}, {"frequency_cm-1": 403, "symmetry": "B1g", "allowed_in": "Raman", "gruneisen_parameter": 1.55, "slope_cm-1_per_GPa": 3.1, "kinetic_energy_and_motion": "O 97%"}, {"frequency_cm-1": 429, "symmetry": "B3u", "allowed_in": "infrared", "gruneisen_parameter": 1.45, "slope_cm-1_per_GPa": 3.1, "kinetic_energy_and_motion": "O 55%, V 44%"}, {"frequency_cm-1": 433, "symmetry": "B1u", "allowed_in": "infrared", "gruneisen_parameter": 1.63, "slope_cm-1_per_GPa": 3.5, "kinetic_energy_and_motion": "O 53%, V 46%; stretches V–O"}, {"frequency_cm-1": 443, "symmetry": "Au", "allowed_in": "neither Raman nor infrared", "gruneisen_parameter": 1.22, "slope_cm-1_per_GPa": 2.7, "kinetic_energy_and_motion": "O 81%, V 18%"}, {"frequency_cm-1": 452, "symmetry": "Ag", "allowed_in": "Raman", "gruneisen_parameter": 1.35, "slope_cm-1_per_GPa": 3.0, "kinetic_energy_and_motion": "O 98%"}, {"frequency_cm-1": 455, "symmetry": "B2u", "allowed_in": "infrared", "gruneisen_parameter": 1.61, "slope_cm-1_per_GPa": 3.6, "kinetic_energy_and_motion": "O 77%, V 21%; stretches V–O"}, {"frequency_cm-1": 469, "symmetry": "B3u", "allowed_in": "infrared", "gruneisen_parameter": 1.43, "slope_cm-1_per_GPa": 3.3, "kinetic_energy_and_motion": "O 76%, V 23%; stretches V–O"}, {"frequency_cm-1": 475, "symmetry": "B1u", "allowed_in": "infrared", "gruneisen_parameter": 1.11, "slope_cm-1_per_GPa": 2.6, "kinetic_energy_and_motion": "O 77%, V 22%; stretches V–O"}, {"frequency_cm-1": 481, "symmetry": "B3g", "allowed_in": "Raman", "gruneisen_parameter": 1.19, "slope_cm-1_per_GPa": 2.8, "kinetic_energy_and_motion": "O 100%"}, {"frequency_cm-1": 505, "symmetry": "B2u", "allowed_in": "infrared", "gruneisen_parameter": 2.11, "slope_cm-1_per_GPa": 5.3, "kinetic_energy_and_motion": "O 89%; stretches V–O"}, {"frequency_cm-1": 511, "symmetry": "Ag", "allowed_in": "Raman", "gruneisen_parameter": 1.25, "slope_cm-1_per_GPa": 3.2, "kinetic_energy_and_motion": "O 100%"}, {"frequency_cm-1": 514, "symmetry": "B2g", "allowed_in": "Raman", "gruneisen_parameter": 1.14, "slope_cm-1_per_GPa": 2.9, "kinetic_energy_and_motion": "O 99%"}, {"frequency_cm-1": 516, "symmetry": "Au", "allowed_in": "neither Raman nor infrared", "gruneisen_parameter": 2.55, "slope_cm-1_per_GPa": 6.5, "kinetic_energy_and_motion": "O 89%; stretches V–O"}, {"frequency_cm-1": 526, "symmetry": "B3g", "allowed_in": "Raman", "gruneisen_parameter": 2.1, "slope_cm-1_per_GPa": 5.5, "kinetic_energy_and_motion": "O 100%; stretches V–O"}, {"frequency_cm-1": 536, "symmetry": "B1g", "allowed_in": "Raman", "gruneisen_parameter": 1.72, "slope_cm-1_per_GPa": 4.6, "kinetic_energy_and_motion": "O 99%; stretches V–O"}, {"frequency_cm-1": 538, "symmetry": "Au", "allowed_in": "neither Raman nor infrared", "gruneisen_parameter": 1.73, "slope_cm-1_per_GPa": 4.6, "kinetic_energy_and_motion": "O 90%; stretches V–O"}, {"frequency_cm-1": 542, "symmetry": "B2u", "allowed_in": "infrared", "gruneisen_parameter": 2.19, "slope_cm-1_per_GPa": 5.9, "kinetic_energy_and_motion": "O 93%; stretches V–O"}, {"frequency_cm-1": 545, "symmetry": "B3u", "allowed_in": "infrared", "gruneisen_parameter": 1.69, "slope_cm-1_per_GPa": 4.5, "kinetic_energy_and_motion": "O 94%; stretches V–O"}, {"frequency_cm-1": 550, "symmetry": "B1u", "allowed_in": "infrared", "gruneisen_parameter": 1.28, "slope_cm-1_per_GPa": 3.5, "kinetic_energy_and_motion": "O 97%; stretches V–O"}, {"frequency_cm-1": 557, "symmetry": "Ag", "allowed_in": "Raman", "gruneisen_parameter": 1.46, "slope_cm-1_per_GPa": 4.0, "kinetic_energy_and_motion": "O 100%; stretches V–O"}, {"frequency_cm-1": 561, "symmetry": "B2g", "allowed_in": "Raman", "gruneisen_parameter": 1.08, "slope_cm-1_per_GPa": 3.0, "kinetic_energy_and_motion": "O 100%"}, {"frequency_cm-1": 566, "symmetry": "B1u", "allowed_in": "infrared", "gruneisen_parameter": 1.25, "slope_cm-1_per_GPa": 3.5, "kinetic_energy_and_motion": "O 92%; stretches V–O"}, {"frequency_cm-1": 579, "symmetry": "B3u", "allowed_in": "infrared", "gruneisen_parameter": 0.95, "slope_cm-1_per_GPa": 2.7, "kinetic_energy_and_motion": "O 79%, V 20%"}, {"frequency_cm-1": 641, "symmetry": "B2g", "allowed_in": "Raman", "gruneisen_parameter": 1.06, "slope_cm-1_per_GPa": 3.4, "kinetic_energy_and_motion": "O 100%; stretches V–O"}, {"frequency_cm-1": 650, "symmetry": "B1g", "allowed_in": "Raman", "gruneisen_parameter": 1.56, "slope_cm-1_per_GPa": 5.0, "kinetic_energy_and_motion": "O 99%; stretches V–O"}, {"frequency_cm-1": 658, "symmetry": "B3g", "allowed_in": "Raman", "gruneisen_parameter": 1.3, "slope_cm-1_per_GPa": 4.2, "kinetic_energy_and_motion": "O 100%; stretches V–O"}], "bulk_modulus_GPa": 202, "percent_change_of_axes_for_1_percent_of_volume": {"a": 0.22, "b": 0.39, "c": 0.39}}, "ground_state": {"method": "r²SCAN+U", "program": "dft", "energy_above_hull_meV_per_atom": 0, "magnetic_order": "ferromagnetic"}, "notes_on_the_results": {"notes": ["A separate calculation of its harmonic spectrum, by frozen waves, found no imaginary mode at its own wavevectors."]}, "run_times": {"this_property": ["r²SCAN+U relaxation in a fixed cell, 8 runs (20 atoms, 180 k-points, spin-polarised): from 21 s (1 step) to 58 s (4 steps) on 16 vCPUs (AMD EPYC), summing to 5.4 min.", "r²SCAN+U finite-difference Γ-point phonons with their ground state, 3 runs (20 atoms, 96 k-points, spin-polarised): 15 to 16 min each on 16 vCPUs (AMD EPYC), summing to 47 min.", "Together these used 14 vCPU-hours."]}}